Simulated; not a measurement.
{"title": "Ligand exchange on a hydrogen-ended face, on Si(100)-(2×1), with one H on each dimer atom: Si(NMe₂)₄ binds at Si–H and loses NMe₂ as HNMe₂", "sort": "ligand exchange on a hydrogen-ended face", "process": "Steps of this sort occur in a precursor's half-cycle of atomic layer deposition. These molecules and this surface are one of many combinations that were calculated for comparison, and need not be a working process.", "equation": "Si–H* + Si(NMe₂)₄ → Si–Si(NMe₂)₃* + HNMe₂", "notation": "A star marks what is bound to the surface. NMe₂ is dimethylamido.", "surface": "Si(100)-(2×1), with one H on each dimer atom", "molecules": ["Si(NMe₂)₄, tetrakis(dimethylamino)silane", "HNMe₂, dimethylamine"], "series": [{"series": "on several surfaces: Si(NMe₂)₄ binds at X–H and loses NMe₂ as HNMe₂", "what_changes": "the surface", "here": "Si(100)-(2×1), with one H on each dimer atom"}, {"series": "on Si(100)-(2×1), with one H on each dimer atom: M(NMe₂)₄ binds at Si–H and loses NMe₂ as HNMe₂", "what_changes": "the central atom M", "here": "Si"}, {"series": "on Si(100)-(2×1), with one H on each dimer atom: SiL₄ binds at Si–H and loses L as HL", "what_changes": "the ligand L", "here": "NMe₂"}, {"series": "on Si(100)-(2×1), with one H on each dimer atom: a precursor of Si binds at Si–H and loses NMe₂ as HNMe₂", "what_changes": "the rest of the precursor", "here": "Si(NMe₂)₄"}], "method": {"slab": "The slab was cut from the bulk crystal, with 7 atomic layers and an H-capped back. The lowest 2 layers and their H are held. The cell has r²SCAN+rVV10's own lattice constants. This is the flat monohydride, whereas a wafer that was last cleaned in HF is rougher and richer in H. For this record DFT relaxed all but the 32 held atoms of the slab's 80 (Si₅₆H₂₄), in a periodic cell of 10.87 by 10.87 Å at 90° (1.18 nm²) that is 30 Å high. Any DFT that went into making the slab beforehand, as for its lattice constants, was done in our DFT code, another plane-wave PAW code.", "dft": "Plane-wave PAW DFT in VASP 6.6.1, with a cutoff of 500 eV, a 2×2 mesh of k-points shifted from Γ by 0.5 and 0.5 of a step, Gaussian smearing of 0.01 eV and a dipole correction. Each gas is one molecule in a box, at the same cutoff. The PAW datasets are VASP's C_GW_new, H_GW, N_GW_new and Si, whose projectors are applied in real space on slabs. Structures were converged on r²SCAN+rVV10's own forces, to 0.03 eV/Å unless a doubt says otherwise, by our optimiser, in which a learned potential only chooses the next point. Each energy is then a single point from a fresh start, with its total moment held at a whole number. Where a closed shell on a slab had orbitals that polarise easily, or a narrow gap, a start with opposed moments was tried too, and a triplet if that won, if the gap was narrow or, in r²SCAN+rVV10, if one atom had filled and empty levels close together. A molecule with a small gap was tried at other total moments. Other methods began from r²SCAN+rVV10's moments, and on a slab kept an open shell's total. The lowest state is given, and that search can miss a lower one. The values in HSE06-D3(BJ), rev-vdW-DF2 and RPBE are such single points on r²SCAN+rVV10's structures, and not those methods' own minima or saddles. RPBE has no dispersion term, so can put a state that dispersion binds, as it does a large adsorbed molecule, far too high. Short launches in RPBE start each run, seed its spins, and print the charges of r²SCAN+rVV10's orbitals, which they then hold still. Their energies and forces, of which VASP can warn, aren't used.", "search": "Paths were searched with the potential PET-MAD (PET-MAD-S 1.6, learned from r²SCAN without spin), with D3(BJ) added. From 2 choices of reacting atoms it relaxed 224 poses with the bonds half made, tried to climb from 32 of them to saddles, and drove the bonds from 20 other starts, and found 29 paths, repeats included. A second learned potential made 168 further searches for saddles and relaxed 200 poses of the adsorbed gas. 4 of the lowest paths were then tried in DFT. The record gives one that runs downhill from the gas if there is one, and otherwise the lowest, preferring those without side reactions. Each saddle has a negative curvature in DFT, and was followed down on both sides. A lower path, or another reaction altogether, may exist. Any barrier between the gas and the path's start wasn't searched for in DFT.", "clusters": "A value “on a cluster” is the slab's in HSE06-D3(BJ), plus the named method's less HSE06-D3(BJ)'s on C8H34N4Si5, which is cut from each structure around the reacting atoms, with H on its 8 cut bonds. A gas is its own cluster. Those runs are PySCF's, all-electron and scalar-relativistic (X2C), with density fitting and no counterpoise correction. The functionals are in x2c-TZVPPall with added diffuse functions, and the VV10 and rVV10 terms are evaluated on densities that were converged without them. Whatever the cluster leaves out, such as most of a molecule's binding by dispersion, stays the hybrid's. In six other cases, ωB97M-V's values on a cluster lay a mean 0.07 eV (6%) from its values on the whole slab in our DFT code, mostly binding more, and 0.19 eV (25%) for one adsorption.", "zero_point_terms": "They are harmonic, from the vibrations of 19 atoms at and around the reacting bonds, with all the others held. Each is for r²SCAN+rVV10's own states, and needn't suit a method whose value is between others. None is given for a value whose free molecule isn't wholly among those atoms. DFT's are from central differences of 0.03 Å, which soften the turning of an X–H, so that a free H₂'s or HF's reads up to about 200i cm⁻¹. "}, "known_errors": ["This sort of step hasn't been checked against measurements. Where 17 of our saddles' energies from the gas were set against experiments, mostly for small molecules on silicon and metals, r²SCAN+rVV10 was off by 0.38 eV on average (70% of their mean size), and too low in 16. On the same structures the error was 0.30 eV (55%) in rev-vdW-DF2, 0.28 eV (51%) in RPBE. These checks, and any counts of repeated searches, are from calculations in our DFT code, another code. On our DFT code's structures for 81 cases, VASP's barriers and energies differed from that code's by a mean 0.016 eV in r²SCAN+rVV10 (1.4% of their mean size), by 0.009 eV or less in HSE06-D3(BJ) and RPBE (under 1%), and by 0.031 eV in rev-vdW-DF2 (3%). In the 38 quickest of 64 cases that were repeated whole, r²SCAN+rVV10's values differed by a median 0.013 eV (1%). But three of those searches ended with another path or site, and had values up to fourfold, or 1.5 eV, apart.", "In 97 random steps of this kind, searched with one potential, a second search with twice the tries found a path more than 0.1 eV lower, or one with no barrier, in 16, where barriers averaged 0.9 eV. Three slower ones hadn't ended, and neither search can find a mechanism that wasn't among its routes.", "In our DFT code, a finer k-mesh moved barriers and reaction energies by under 0.01 eV on average (under 1%), and by 0.17 eV at most.", "Energies are electronic ones, extrapolated to no smearing, with no zero-point, thermal or entropy terms and no spin–orbit coupling. They hold for this slab and coverage, and the slab's size wasn't varied for this case."], "doubts": ["Some of these results are doubtful; see the notes after them."], "reacting_bonds": {"site_and_mechanism": "at a SiH bonded to three Si, with that group's own hydrogen", "bonds_to_form": ["H79–N83", "Si81–Si55"], "bonds_to_break": ["Si55–H79"], "bonds_free_to_break_or_stay": ["Si81–N83"]}, "outcome": "One saddle was found on the path.", "values": [{"quantity": "barrier, for a part of the step", "definition": "The energy of the saddle less that of the adsorbed complex. The path itself starts 0.04 eV above the latter, and no barrier between those two was calculated.", "eV": {"r²SCAN+rVV10": 1.86, "HSE06-D3(BJ)": 1.79, "rev-vdW-DF2": 1.69, "RPBE": 2.63, "ωB97M-V on a cluster": 1.94}, "agreement": "The slab's 3 methods with dispersion span 0.17 eV, or 9% of r²SCAN+rVV10's value.", "zero_point_term_to_add_eV": {"r²SCAN+rVV10": 0.1}}, {"quantity": "saddle's energy from the gas, for a part of the step", "definition": "The energy of the saddle less that of the reactants apart. It's negative where the saddle lies below the gas's level.", "eV": {"r²SCAN+rVV10": 1.25, "HSE06-D3(BJ)": 1.09, "rev-vdW-DF2": 1.07, "RPBE": 3.07, "ωB97M-V on a cluster": 1.27}, "agreement": "The slab's 3 methods with dispersion agree on the sign, and span 0.18 eV, or 14% of r²SCAN+rVV10's value. RPBE, without dispersion, has the same sign as r²SCAN+rVV10."}, {"quantity": "reverse barrier, for a part of the step", "definition": "The energy of the saddle less that of the path's end.", "eV": {"r²SCAN+rVV10": 1.56, "HSE06-D3(BJ)": 1.65, "rev-vdW-DF2": 1.48, "RPBE": 1.91, "ωB97M-V on a cluster": 1.6}, "agreement": "The slab's 3 methods with dispersion span 0.17 eV, or 11% of r²SCAN+rVV10's value.", "zero_point_term_to_add_eV": {"r²SCAN+rVV10": 0.03}}, {"quantity": "largest rise", "definition": "Each method's own largest rise from one state to a later one, between the reactants and the products, among the states that it calculated. In r²SCAN+rVV10 it's from the adsorbed complex to the saddle.", "eV": {"r²SCAN+rVV10": 1.86, "HSE06-D3(BJ)": 1.79, "rev-vdW-DF2": 1.69, "RPBE": 3.07, "ωB97M-V on a cluster": 1.94}, "agreement": "The slab's 3 methods with dispersion span 0.17 eV, or 9% of r²SCAN+rVV10's value.", "zero_point_term_to_add_eV": {"r²SCAN+rVV10": 0.1}}, {"quantity": "adsorption energy", "definition": "The energy of the adsorbed complex less that of the reactants apart. It's negative where the gas binds, before it reacts. Only places near the reacting sites were searched.", "eV": {"r²SCAN+rVV10": -0.61, "HSE06-D3(BJ)": -0.69, "rev-vdW-DF2": -0.61, "RPBE": 0.44, "ωB97M-V on a cluster": -0.67}, "agreement": "The slab's 3 methods with dispersion agree on the sign, and span 0.08 eV, or 13% of r²SCAN+rVV10's value. RPBE, without dispersion, has the opposite sign to r²SCAN+rVV10."}, {"quantity": "reaction energy", "definition": "The energy of the products apart less that of the reactants apart. It's negative where the step releases energy. The surface after was relaxed from this path's end, and may not be in its lowest form.", "eV": {"r²SCAN+rVV10": 0.1, "HSE06-D3(BJ)": -0.16, "rev-vdW-DF2": -0.01, "RPBE": 0.92, "ωB97M-V on a cluster": 0.08}, "agreement": "The slab's 3 methods with dispersion disagree on the sign, and span 0.26 eV. RPBE, without dispersion, has the same sign as r²SCAN+rVV10."}, {"quantity": "reaction energy before anything leaves", "definition": "The energy of the path's end less that of the reactants apart.", "eV": {"r²SCAN+rVV10": -0.31, "HSE06-D3(BJ)": -0.56, "rev-vdW-DF2": -0.4, "RPBE": 1.16, "ωB97M-V on a cluster": -0.33}, "agreement": "The slab's 3 methods with dispersion agree on the sign, and span 0.25 eV, or 81% of r²SCAN+rVV10's value. RPBE, without dispersion, has the opposite sign to r²SCAN+rVV10."}, {"quantity": "desorption energy of what leaves", "definition": "The energy of the products apart less that of the path's end. It includes the surface's relaxation afterwards, and no barrier to it was searched for.", "eV": {"r²SCAN+rVV10": 0.41, "HSE06-D3(BJ)": 0.39, "rev-vdW-DF2": 0.39, "RPBE": -0.23, "ωB97M-V on a cluster": 0.4}, "agreement": "The slab's 3 methods with dispersion agree on the sign, and span 0.02 eV, or 5% of r²SCAN+rVV10's value. RPBE, without dispersion, has the opposite sign to r²SCAN+rVV10.", "zero_point_term_to_add_eV": {"r²SCAN+rVV10": -0.02}}], "notes": ["Where two minima follow each other on the path, the saddle between them wasn't located. They can differ in conformation or in bonding.", "A separate search over sites and conformers found no product of this equation alone that lies more than 0.05 eV below this path's.", "No rate is given, since the barrier or the vibrations that were calculated don't support one.", "HSE06-D3(BJ)'s exact exchange is on VASP's coarser grid (PRECFOCK = Fast). "], "states": {"about": "All of these are r²SCAN+rVV10's, unless a key names another method. An atom's number is its place in the cell, and a bonded neighbour is any atom within about 1.3 times the sum of the covalent radii, which at a saddle can be a mere contact. Energies count from the surface before the step, with any arriving gas far away. An imaginary wavenumber is from DFT's curvature along a direction that the optimiser's model gave, so its size is roughly a lower limit. Stiff vibrations are the harmonic ones above 1300 cm⁻¹, of the atoms around the reacting bonds alone. A slab's gap and edges are those of the whole thin slab at its k-points, surface states and underside included, so they aren't the material's own. Those points omit Γ, so they can overstate even the slab's gap, and serve only to compare states. Where a molecule has no bound empty level, its LUMO is a state of its box. The dipole is the whole cell's, and is positive where its positive end is on top. Bader's charges are left out where their basins were doubtful, and on a slab with covalent bonds between like atoms, where their signs can mislead. Hirshfeld's are on another scale, and are usually several times smaller. ", "in_order": [{"state": "the surface before the step", "is": "a minimum", "lengths_Å": {"Si55–H79": 1.49}, "stiff_vibrations_per_cm": [2152, 2159], "bonded_neighbours_Å": {"Si55": "H79 1.49, Si47 2.35, Si42 2.36, Si54 2.41", "H79": "Si55 1.49"}, "hirshfeld_charges_e": {"Si55": 0.07, "H79": -0.07}, "gap_eV": {"r²SCAN+rVV10": 1.69, "HSE06-D3(BJ)": 2.12}, "band_edges_from_the_vacuum_eV": {"r²SCAN+rVV10": {"highest_filled": -5.26, "lowest_empty": -3.56}, "HSE06-D3(BJ)": {"highest_filled": -5.5, "lowest_empty": -3.38}}, "dipole_e_Å": 0.04}, {"state": "the arriving gas", "is": "a molecule of SiC₈H₂₄N₄", "lengths_Å": {"Si81–N83": 1.72}, "bonded_neighbours_Å": {"Si81": "N83 1.72, N92 1.72, N101 1.72, N110 1.72", "N83": "C84 1.45, C82 1.45, Si81 1.72"}, "hirshfeld_charges_e": {"Si81": 0.45, "N83": -0.18}, "homo_lumo_gap_eV": {"r²SCAN+rVV10": 4.47, "HSE06-D3(BJ)": 4.87}}, {"state": "the adsorbed complex", "is": "a minimum off the path, the lowest that was found with the gas whole, which may lie at another site", "energy_eV": -0.61, "lengths_Å": {"Si81–N83": 1.72, "N92–H79": 2.41, "H106–H79": 2.12}, "bonded_neighbours_Å": {"H79": "Si55 1.49", "Si81": "N110 1.72, N83 1.72, N101 1.72, N92 1.72", "N83": "C82 1.45, C84 1.45, Si81 1.72", "N92": "C91 1.45, C93 1.45, Si81 1.72", "H106": "C102 1.09"}, "hirshfeld_charges_e": {"H79": -0.06, "Si81": 0.45, "N83": -0.18, "N92": -0.17, "H106": 0.03}, "gap_eV": {"r²SCAN+rVV10": 1.4, "HSE06-D3(BJ)": 2.12}, "dipole_e_Å": 0.19}, {"state": "the path's start", "is": "a minimum", "energy_eV": -0.58, "lengths_Å": {"H79–N83": 2.45, "Si81–Si55": 4.83, "Si55–H79": 1.49, "Si81–N83": 1.72}}, {"state": "intermediate 1", "is": "a minimum", "energy_eV": 0.12, "lengths_Å": {"H79–N83": 1.18, "Si81–Si55": 4.35, "Si55–H79": 2.02, "Si81–N83": 1.83}}, {"state": "the saddle", "is": "a saddle", "energy_eV": 1.25, "lengths_Å": {"H79–N83": 1.02, "Si81–Si55": 2.65, "Si55–H79": 2.68, "Si81–N83": 2.38}, "angles_deg": {"Si55–H79–N83": 108, "Si81–N83–H79": 105, "H79–Si55–Si81": 64, "N83–Si81–Si55": 77}, "bonded_neighbours_Å": {"Si55": "Si47 2.40, Si42 2.43, Si54 2.46, Si81 2.65", "H79": "N83 1.02", "Si81": "N110 1.73, N92 1.76, N101 1.77, N83 2.38, Si55 2.65", "N83": "H79 1.02, C82 1.47, C84 1.47, Si81 2.38"}, "hirshfeld_charges_e": {"Si55": 0.01, "H79": 0.08, "Si81": 0.4, "N83": -0.09}, "gap_eV": {"r²SCAN+rVV10": 1.58, "HSE06-D3(BJ)": 2.09}, "dipole_e_Å": 0.56}, {"state": "the path's end", "is": "a minimum", "energy_eV": -0.31, "lengths_Å": {"H79–N83": 1.02, "Si81–Si55": 2.39, "Si55–H79": 4.99, "Si81–N83": 4.93}, "bonded_neighbours_Å": {"Si55": "Si42 2.37, Si47 2.38, Si81 2.39, Si54 2.42", "H79": "N83 1.02", "Si81": "N110 1.72, N92 1.73, N101 1.74, Si55 2.39", "N83": "H79 1.02, C82 1.45, C84 1.45"}, "hirshfeld_charges_e": {"Si55": 0.01, "H79": 0.08, "Si81": 0.36, "N83": -0.16}, "gap_eV": {"r²SCAN+rVV10": 1.69, "HSE06-D3(BJ)": 2.12}, "dipole_e_Å": 0.27}, {"state": "the surface after the step", "is": "a minimum", "lengths_Å": {"Si81–Si55": 2.38}, "stiff_vibrations_per_cm": [2178], "bonded_neighbours_Å": {"Si55": "Si47 2.37, Si42 2.37, Si81 2.38, Si54 2.42", "Si81": "N110 1.72, N101 1.73, N92 1.73, Si55 2.38"}, "hirshfeld_charges_e": {"Si55": 0.01, "Si81": 0.36}, "gap_eV": {"r²SCAN+rVV10": 1.69, "HSE06-D3(BJ)": 2.12}, "band_edges_from_the_vacuum_eV": {"r²SCAN+rVV10": {"highest_filled": -4.69, "lowest_empty": -3.0}, "HSE06-D3(BJ)": {"highest_filled": -4.98, "lowest_empty": -2.86}}, "dipole_e_Å": 0.41}, {"state": "the leaving gas", "is": "a molecule of C₂H₇N", "lengths_Å": {"H79–N83": 1.01}, "bonded_neighbours_Å": {"H79": "N83 1.01", "N83": "H79 1.01, C82 1.45, C84 1.45"}, "hirshfeld_charges_e": {"H79": 0.1, "N83": -0.17}, "homo_lumo_gap_eV": {"r²SCAN+rVV10": 5.13, "HSE06-D3(BJ)": 5.61}}]}, "structures": {"about": "Positions in Å of the reacting groups and the atoms that hold them, with the vacuum along +z. The slab is periodic in its plane, so two bonded atoms may be printed a cell apart. The minima and saddles are r²SCAN+rVV10's.", "the path's start": "Si42 6.87 9.44 13.73; Si47 9.59 12.16 13.72; Si54 10.36 8.66 14.94; Si55 8.67 10.37 14.94; H79 8.34 10.76 16.34; Si81 8.39 11.27 19.67; C82 7.58 9.01 18.33; N83 7.37 10.42 18.57; C84 6.08 10.88 18.10; H85 6.81 8.39 18.82; H86 8.56 8.70 18.70; H87 7.55 8.78 17.25; H88 6.02 10.82 17.00; H89 5.91 11.91 18.39; H90 5.26 10.26 18.49; C91 8.10 13.50 17.98; N92 8.15 12.93 19.31; C93 8.29 13.95 20.33; H94 7.23 14.16 17.87; H95 9.00 14.10 17.75; H96 8.03 12.72 17.22; H97 7.47 14.68 20.26; H98 8.25 13.50 21.33; H99 9.24 14.50 20.24; C100 6.60 10.68 21.68; N101 7.97 10.90 21.30; C102 8.85 11.11 22.43; H103 5.98 10.48 20.80; H104 6.17 11.55 22.21; H105 6.51 9.81 22.36; H106 9.86 11.34 22.10; H107 8.89 10.21 23.07; H108 8.50 11.94 23.07; C109 10.89 11.38 18.52; N110 10.04 10.79 19.53; C111 10.59 9.57 20.08; H112 10.97 10.76 17.61; H113 11.91 11.52 18.90; H114 10.51 12.36 18.22; H115 9.89 9.12 20.79; H116 10.81 8.83 19.29; H117 11.53 9.77 20.61", "the saddle": "Si42 6.92 9.50 13.82; Si47 9.58 12.11 13.79; Si54 10.31 8.69 14.99; Si55 8.62 10.46 15.25; H79 7.08 8.87 16.75; Si81 8.48 11.07 17.83; C82 6.48 8.40 18.64; N83 6.82 9.38 17.60; C84 5.64 10.20 17.29; H85 6.44 8.91 19.60; H86 7.24 7.62 18.67; H87 5.51 7.93 18.44; H88 4.82 9.58 16.90; H89 5.88 10.97 16.56; H90 5.30 10.68 18.21; C91 8.37 13.59 16.54; N92 9.05 12.70 17.44; C93 9.64 13.44 18.55; H94 7.67 14.25 17.07; H95 9.08 14.25 16.01; H96 7.80 13.04 15.79; H97 8.89 14.04 19.09; H98 10.12 12.77 19.26; H99 10.40 14.14 18.17; C100 6.57 12.57 19.24; N101 7.52 11.49 19.26; C102 7.74 11.02 20.61; H103 6.41 12.95 18.23; H104 6.91 13.42 19.86; H105 5.59 12.26 19.64; H106 8.54 10.28 20.66; H107 6.83 10.59 21.06; H108 8.04 11.86 21.26; C109 11.20 10.56 18.05; N110 9.85 10.18 18.40; C111 9.83 8.91 19.08; H112 11.71 9.77 17.49; H113 11.80 10.76 18.95; H114 11.20 11.46 17.43; H115 8.83 8.64 19.42; H116 10.19 8.09 18.44; H117 10.48 8.94 19.97", "the path's end": "Si42 6.90 9.45 13.73; Si47 9.58 12.13 13.76; Si54 10.35 8.65 14.92; Si55 8.64 10.36 15.05; H79 5.68 8.10 18.36; Si81 8.38 10.78 17.39; C82 5.49 6.08 18.46; N83 5.07 7.42 18.83; C84 3.69 7.68 18.48; H85 4.93 5.35 19.05; H86 6.55 5.95 18.67; H87 5.32 5.83 17.39; H88 3.46 7.56 17.40; H89 3.41 8.69 18.78; H90 3.04 6.98 19.03; C91 8.25 13.49 16.88; N92 8.82 12.43 17.67; C93 9.33 12.92 18.94; H94 7.43 14.02 17.41; H95 9.00 14.25 16.61; H96 7.82 13.10 15.95; H97 8.57 13.53 19.46; H98 9.62 12.10 19.59; H99 10.21 13.56 18.78; C100 5.62 10.76 17.15; N101 6.78 10.35 17.92; C102 6.53 10.54 19.35; H103 5.83 10.72 16.07; H104 5.30 11.78 17.39; H105 4.77 10.09 17.34; H106 7.40 10.26 19.94; H107 5.68 9.92 19.68; H108 6.29 11.60 19.58; C109 10.88 10.14 18.43; N110 9.46 9.83 18.32; C111 9.14 8.51 18.81; H112 11.50 9.36 17.96; H113 11.18 10.21 19.49; H114 11.11 11.09 17.95; H115 8.09 8.28 18.63; H116 9.75 7.73 18.31; H117 9.33 8.43 19.89"}, "notes_on_the_results": {"doubts": ["Si55–H79 parted between the path's start and intermediate 1, where no saddle was located, so the saddles given are those of other parts of the step.", "Intermediate 1 lies 0.69 eV above the path's start. No path up to it was converged, so a higher saddle may lie there."]}, "run_times": ["search for the step's paths with the learned potential PET-MAD and D3(BJ) (117 atoms): 6,254 s on 16 vCPUs (AMD EPYC).", "first guesses at the step's saddles with the learned potential PET-MAD and D3(BJ) (117 atoms): 652 s on 16 vCPUs (AMD EPYC).", "searches for saddles and their ends with a learned potential, and not DFT, 3 runs (117 atoms): 20 to 263 s each on one shared H100.", "relaxations with a learned potential, and not DFT, 2 runs (107 to 117 atoms): 12 to 21 s each on one shared H100.", "checks of the proposed structures with the learned potential PET-MAD and D3(BJ), 2 runs (117 atoms): 52 to 139 s each on 8 vCPUs (AMD EPYC).", "search for the lowest product with the learned potential PET-MAD and D3(BJ) (117 atoms): 449 s on 16 vCPUs (Intel Xeon).", "single points of a molecule or a capped cluster in HSE06-D3(BJ), ωB97M-V, r²SCAN+rVV10, in a triple-zeta basis, in PySCF, 2 runs (10 to 14 atoms): 28 to 55 s each on 8 vCPUs (AMD EPYC).", "single points of a molecule or a capped cluster in HSE06-D3(BJ), ωB97M-V, r²SCAN+rVV10, in a triple-zeta basis, in PySCF, 5 runs (37 to 51 atoms): 421 to 2,050 s each on 16 vCPUs (AMD EPYC, Intel Xeon)."]}